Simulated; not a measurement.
{"material": "V(110) on SnO₂(110) (rutile structure)", "family": "metal films on ceramics with which they would react", "design": {"metal": "V(110)", "substrate": "SnO2(110)"}, "interface": "V(110) on SnO₂(110) (rutile structure)", "metal_structure": "bcc", "model": "A clean film on a clean face, at 0 K. It is strained to a common cell with at least six of its atoms to a layer, and never to a smaller one or a multiple of that, even where the two lattices match, so it usually meets the face at many different sites. The work of adhesion is the work to part them, or twice the metal's surface energy if that is less. The contact angle follows from it by the Young–Dupré equation.", "method": "r²SCAN+rVV10 with PAW at 450 eV, in the DFT code. The learned potential PET-MAD searched for the face's reconstruction and the film's placing, and DFT relaxed the lowest that it found, with the ceramic's lower half held and the film's outer layers rigid. There is no dipole correction. Each material's crystal and surface energy, and an insulator's band edges, were calculated once beforehand, and aren't among this design's timed runs.", "check_against_measurements": {"summary": "This method failed its check. On 45 pairs that would react, changes in the work of adhesion were 1.3 J/m² from those of liquid drops, mostly read at second hand, where 0.45 was allowed and predicting none gives 0.94. Under half of the large changes had the right sign. The drops' works were divided by 0.78, for temperature. A real drop lies on the products of its reaction, while this film lies on the unreacted crystal. The angle was not scored, and the height and any barrier are unchecked.", "properties": {}}, "warnings": ["A barrier below about 1 eV may be no barrier at all, since r²SCAN's Fermi level stops near its own conduction edge, which lies up to 0.8 eV below HSE06's."], "caution": "Some of these results are doubtful; see the notes after them.", "work_of_adhesion_J_per_m2": 4.97, "work_to_part_J_per_m2": 4.97, "work_to_part_before_sides_relax_J_per_m2": 15.07, "work_to_part_by_PET_MAD_J_per_m2": 4.61, "given_back_as_sides_relax_J_per_m2": {"film": 0.24, "ceramic": 9.87}, "contact_angle_degrees": 46, "metal_surface_energy_J_per_m2": 2.92, "ceramic_surface_energy_mean_of_both_faces_J_per_m2": 1.61, "first_layer_above_highest_ceramic_atom_angstrom": 0.94, "first_layer_to_nearest_ceramic_atom": {"V–O": {"least_angstrom": 1.85, "mean_angstrom": 1.87, "film_atoms": 7, "film_atoms_near_the_least": 7, "near_means_within_angstrom": 0.35}, "V–Sn": {"least_angstrom": 3.98, "mean_angstrom": 4.3, "film_atoms": 7, "film_atoms_near_the_least": 4, "near_means_within_angstrom": 0.35}}, "in_the_top_angstrom_of_a_cell_of_the_bare_face": "1 O", "area_angstrom2": 42.9, "film_principal_strains": [0.0278, -0.0473], "angle_as_laid_between_film_shortest_in_plane_bond_and_face_shortest_repeat_degrees": 22.8, "k_mesh": [5, 4, 1], "electron_barrier_with_HSE06_edges_eV": 0.07, "ceramic_HSE06_gap_on_its_mesh_eV": 2.92, "barrier_range_over_the_middle_atoms_eV": 0.84, "barrier_definition": "The bulk's HSE06 conduction edge, lined up on the electrostatic potential at the slab's middle atoms, less the slab's r²SCAN+rVV10 Fermi level. The range is the span of those atoms' line-ups. That span is between single sites of a thin, relaxed slab, and isn't the mean's error. In 173 test designs the innermost atoms alone moved the mean by at most about 0.25 eV.", "bulk_HSE06_and_r2SCAN_edges_seconds_on_16_CPUs": 33, "structure_relaxed_by_PET_MAD": {"cell_angstrom": [[0.0, -6.395, 0.0], [6.712, -3.197, 0.0], [0.0, 0.0, 29.851]], "elements": ["O", "O", "Sn", "Sn", "Sn", "Sn", "O", "O", "O", "O", "O", "O", "O", "O", "Sn", "Sn", "Sn", "Sn", "O", "O", "O", "O", "O", "O", "O", "O", "Sn", "Sn", "Sn", "Sn", "O", "O", "O", "O", "O", "O", "V", "V", "V", "V", "V", "V", "V", "V", "V", "V", "V", "V", "V", "V", "V", "V", "V", "V", "V", "V", "V", "V", "V", "V", "V", "V", "V", "V"], "positions_angstrom": [[3.355, -6.395, 5.5], [3.355, -3.197, 5.5], [6.712, -6.395, 6.886], [6.712, -3.198, 6.886], [3.356, -4.796, 6.672], [3.356, -1.599, 6.672], [1.244, -4.796, 6.657], [1.244, -1.599, 6.657], [5.467, -4.796, 6.657], [5.467, -7.994, 6.657], [3.356, -6.395, 8.12], [3.356, -3.198, 8.12], [6.712, -6.395, 8.879], [6.712, -3.197, 8.879], [3.356, -6.395, 10.178], [3.356, -3.197, 10.178], [0.0, -1.599, 10.178], [0.0, -4.796, 10.178], [4.66, -4.796, 10.178], [4.66, -7.994, 10.178], [2.052, -4.796, 10.178], [2.052, -1.599, 10.178], [6.719, -6.396, 11.502], [6.714, -3.198, 11.493], [3.38, -6.387, 12.236], [3.367, -3.192, 12.237], [6.774, -6.401, 13.618], [6.795, -3.196, 13.602], [3.353, -4.79, 13.588], [3.342, -1.592, 13.591], [2.56, -5.91, 16.811], [3.248, -2.699, 16.882], [5.453, -4.792, 13.723], [5.441, -8.003, 13.716], [5.525, -6.594, 16.866], [6.22, -3.389, 16.795], [9.676, -13.971, 17.869], [10.633, -9.877, 17.909], [11.567, -12.231, 17.909], [13.533, -10.372, 18.071], [12.536, -14.523, 17.85], [14.462, -12.65, 17.82], [8.657, -11.736, 18.087], [8.256, -7.4, 20.088], [9.189, -9.686, 20.08], [10.147, -11.974, 20.085], [12.065, -10.142, 20.075], [11.107, -14.256, 20.012], [13.022, -12.43, 20.076], [13.952, -14.713, 20.094], [9.67, -14.025, 22.247], [10.628, -9.914, 22.247], [11.587, -12.198, 22.247], [13.505, -10.371, 22.247], [12.546, -14.482, 22.247], [14.464, -12.655, 22.247], [8.711, -11.741, 22.247], [8.231, -7.402, 24.351], [9.19, -9.686, 24.351], [10.149, -11.97, 24.351], [12.067, -10.142, 24.351], [11.108, -14.254, 24.351], [13.026, -12.426, 24.351], [13.984, -14.71, 24.351]]}, "structure_relaxed_by_DFT": {"cell_angstrom": [[0.0, -6.395, 0.0], [6.712, -3.197, 0.0], [0.0, 0.0, 29.851]], "elements": ["O", "O", "Sn", "Sn", "Sn", "Sn", "O", "O", "O", "O", "O", "O", "O", "O", "Sn", "Sn", "Sn", "Sn", "O", "O", "O", "O", "O", "O", "O", "O", "Sn", "Sn", "Sn", "Sn", "O", "O", "O", "O", "O", "O", "V", "V", "V", "V", "V", "V", "V", "V", "V", "V", "V", "V", "V", "V", "V", "V", "V", "V", "V", "V", "V", "V", "V", "V", "V", "V", "V", "V"], "positions_angstrom": [[3.355, -6.395, 5.5], [3.355, -3.197, 5.5], [6.712, -6.395, 6.886], [6.712, -3.198, 6.886], [3.356, -4.796, 6.672], [3.356, -1.599, 6.672], [1.244, -4.796, 6.657], [1.244, -1.599, 6.657], [5.467, -4.796, 6.657], [5.467, -7.994, 6.657], [3.356, -6.395, 8.12], [3.356, -3.198, 8.12], [6.712, -6.395, 8.879], [6.712, -3.197, 8.879], [3.356, -6.395, 10.178], [3.356, -3.197, 10.178], [0.0, -1.599, 10.178], [0.0, -4.796, 10.178], [4.66, -4.796, 10.178], [4.66, -7.994, 10.178], [2.052, -4.796, 10.178], [2.052, -1.599, 10.178], [6.73, -6.396, 11.493], [6.719, -3.199, 11.48], [3.384, -6.375, 12.234], [3.375, -3.185, 12.233], [6.82, -6.402, 13.602], [6.836, -3.191, 13.583], [3.407, -4.777, 13.589], [3.387, -1.581, 13.594], [2.494, -5.924, 16.569], [3.215, -2.611, 16.745], [5.499, -4.793, 13.67], [5.48, -8.0, 13.659], [5.442, -6.808, 16.724], [6.145, -3.524, 16.537], [9.624, -13.983, 17.517], [10.514, -9.97, 17.696], [11.573, -12.245, 17.696], [13.538, -10.458, 17.896], [12.446, -14.625, 17.534], [14.388, -12.711, 17.543], [8.538, -11.752, 17.908], [8.204, -7.447, 19.891], [9.129, -9.738, 19.865], [10.086, -12.005, 19.889], [12.009, -10.206, 19.885], [11.044, -14.304, 19.766], [12.962, -12.476, 19.861], [13.888, -14.769, 19.899], [9.613, -14.075, 21.981], [10.572, -9.964, 21.981], [11.531, -12.248, 21.981], [13.449, -10.42, 21.981], [12.49, -14.531, 21.981], [14.408, -12.704, 21.981], [8.655, -11.791, 21.981], [8.175, -7.451, 24.085], [9.134, -9.735, 24.085], [10.093, -12.019, 24.085], [12.01, -10.192, 24.085], [11.052, -14.303, 24.085], [12.969, -12.476, 24.085], [13.928, -14.76, 24.085]]}, "notes_on_the_results": {"warnings": ["This interface has reacted: the film has pulled 4 O out of place, breaking each one's shortest bond to the ceramic. So these works are not those of an intact interface.", "The ceramic's top, from which the height is taken, is at its highest O, and 1.89 Å above the bare face's. Of the atoms in its outer 1 Å, 4 of 4 O have risen by 1.68 to 3.05 Å.", "The ceramic itself would cleave for less than the work of adhesion, at 3.21 J/m².", "In every placing that PET-MAD tried, some atom left its layer, so this interface is not abrupt.", "By PET-MAD's energies of known phases, these two would react, by 0.53 eV an atom. This is their contact before any new phase has grown."]}, "run_times": ["search of a film's placings with PET-MAD (64 atoms): 123 s on 16 vCPUs (AMD EPYC).", "r²SCAN+rVV10 relaxation of a slab, 7 runs (28 to 64 atoms): 24 to 1,090 s each on 16 vCPUs (AMD EPYC, Intel Xeon).", "r²SCAN+rVV10 levels of a slab (64 atoms): 36 s on 16 vCPUs (AMD EPYC)."]}